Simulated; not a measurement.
{"formula": "CsCuRu2O8", "space_group": "R-3", "property": "electric field gradients and quadrupole couplings", "method": {"name": "r²SCAN+U (U = 3 eV on Cu)", "program": "dft", "known_error": "In our tests on 74 crystals, none a known magnet or with a U, 83 quadrupole couplings lay typically 10% from the measured ones, but small ones can be far off, and in four salts with nearly degenerate d orbitals Fe's Mössbauer splittings were mostly 1.6 to 3 times too large."}, "notes": ["The gradients are for atoms at rest. Vzz is the tensor's principal value of largest size. A coupling is the size of eQVzz/h, for the isotope's tabulated quadrupole moment Q (Stone, IAEA, INDC(NDS)-0833, 2021). A site's number counts its element's sites in the structure's order.", "The gradients are those of the magnetic state, whose order, uneven filling of the orbitals or slight distortion can give a site a gradient or an asymmetry that the structure's symmetry forbids. Where it makes a site's atoms differ, the largest is given. An NQR line leaves out the hyperfine field of that order, which would split it.", "The remaining notes are on the crystal's structure and ground state.", "r²SCAN+U can choose the wrong magnetic order, or give one to a crystal that really has none."], "caution": "Some of these results are doubtful; see the notes after them.", "values": {"sites": {"Cs": {"Vzz_1e21_V_per_m2": 7.81, "asymmetry": 0.0, "isotope": "133Cs", "quadrupole_coupling_size_MHz": 0.648, "highest_NQR_line_MHz": 0.139}, "Cu": {"Vzz_1e21_V_per_m2": -0.49, "asymmetry": 0.0, "Vzz_axis": "along c", "isotope": "63Cu", "quadrupole_coupling_size_MHz": 2.59, "highest_NQR_line_MHz": 1.29}, "Ru": {"Vzz_1e21_V_per_m2": 5.16, "asymmetry": 0.0, "isotope": "101Ru", "quadrupole_coupling_size_MHz": 57.4, "highest_NQR_line_MHz": 17.2}, "O1": {"Vzz_1e21_V_per_m2": 8.04, "asymmetry": 0.0, "isotope": "17O", "quadrupole_coupling_size_MHz": 4.98, "highest_NQR_line_MHz": 1.49}, "O2": {"Vzz_1e21_V_per_m2": 8.14, "asymmetry": 0.56, "isotope": "17O", "quadrupole_coupling_size_MHz": 5.04, "highest_NQR_line_MHz": 1.43}}}, "structure": {"cell": {"a": 5.15, "c": 26.564}, "sites": [["Cs", "3a", 0, 0, 0], ["Cu", "3b", 0, 0, 0.5], ["Ru", "6c", 0, 0, 0.2321], ["O", "6c", 0, 0, 0.2974], ["O", "18f", -0.002, 0.3537, 0.122]], "relaxed_in": "r²SCAN+U (U = 3 eV on Cu)", "starting_structure": "a calculated one from the Alexandria database"}, "ground_state": {"method": "r²SCAN+U", "program": "dft", "energy_above_hull_meV_per_atom": 62, "magnetic_order": "ferrimagnetic", "kind_of_order_is_decided_in_this_method": false}, "notes_on_the_results": {"notes": ["By Löwdin's projections, Cu's d orbitals hold 9.42 electrons, and dxy + dx²−y² − (dxz + dyz)/2 − dz² is −0.01, with z along the axis of Vzz. These counts move charge from anions to cations, so they compare only between sites with like neighbours, and to about 0.03 electron. A positive imbalance makes Vzz more positive, but uneven p orbitals, which aren't counted, often outweigh it.", "At Cs, Ru, O1 and O2, a coarser mesh of k-points may change the gradient by up to a quarter, or by 0.04 × 10²¹ V/m² where it is small.", "The remaining notes are on the crystal's structure and ground state.", "The magnetic order is undecided, since the lowest states are too close to rank with confidence.", "The electrons with a U may settle in several states, and this is the lowest that a search found in this cell.", "The crystal comes out as a metal with its U, which suits insulators: a U favours moments, and an order of charges or orbitals that would open a gap can be missed.", "The ground state leaves out spin–orbit coupling, which is strong on Ru, and can change or remove the moments, and with them the order and any gap."]}, "run_times": {"this_property": ["r²SCAN+U single point with electric field gradients, 2 runs (12 atoms, spin-polarised): 52 s (500 k-points) and 2.6 min (1,323 k-points) on 16 vCPUs (Intel Xeon).", "r²SCAN+U single point (12 atoms, 512 k-points, spin-polarised): 70 s on 16 vCPUs (Intel Xeon).", "Together these used 75 vCPU-minutes."]}}